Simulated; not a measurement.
{"formula": "BiTiBO5", "space_group": "C2/c", "property": "Bader charges", "method": {"name": "r²SCAN, with Bader's analysis of the density", "program": "our DFT code", "known_error": "In our tests on over 100 crystals, our DFT code's and VASP's mean charges of an element differed by 0.01 e in the median, and by about 0.3 e at most, in perchlorates, where our DFT code's match a calculation with all the electrons."}, "notes": ["Sites are numbered by element in the order of the structure's list, and are given only where an element's atoms differ by 0.05 e or more.", "A Bader charge is not an oxidation state: in a salt it's usually smaller, and in an alloy it also counts how the atoms share the space.", "Our own script averages the atoms' charges, and gives any maximum of the density on a bond between two like atoms of a non-metal or metalloid to those atoms.", "The values leave out spin–orbit coupling."], "structure": {"cell": {"a": 6.373, "b": 8.538, "c": 6.892, "beta": 112.89}, "sites": [["Bi", "4e", 0, 0.3402, 0.25], ["Ti", "4a", 0, 0, 0], ["B", "4e", 0, 0.6821, 0.25], ["O", "4e", 0, 0.0747, 0.25], ["O", "8f", 0.0947, 0.2174, 0.6239], ["O", "8f", 0.1766, 0.4235, 0.903]], "relaxed_in": "r²SCAN", "starting_structure": "a calculated one from the Alexandria database"}, "values": {"mean_charges_e": {"Bi": 2.05, "Ti": 2.36, "B": 2.42, "O": -1.36}, "charges_of_unlike_sites_e": {"O1": -1.19, "O2": -1.41, "O3": -1.41}, "mean_basin_volumes_Å3": {"Bi": 16.7, "Ti": 6.8, "B": 1.3, "O": 12.3}}, "ground_state": {"method": "r²SCAN", "program": "our DFT code", "energy_above_hull_meV_per_atom": 92, "magnetic_order": "none"}, "notes_on_the_results": {"notes": ["The remaining notes are on the crystal's structure and ground state.", "Without spin–orbit coupling, a wide gap in r²SCAN of an oxide of Bi is typically within about 10% of the measured edge of absorption."]}, "run_times": {"this_property": ["Our DFT code, r²SCAN single point with Bader charges (16 atoms, 245 k-points): 10 s on 16 vCPUs (AMD EPYC)."]}}